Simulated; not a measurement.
{"formula": "InCr(BF4)F2", "space_group": "P1", "property": "surface energy and band edges", "of": {"face": "(1 -1 0)", "terminations": ["InF, with F at 0.71 Å beneath it as cut", "F, with CrF2 at 1.12 Å beneath it as cut"]}, "method": {"name": "r²SCAN+U (U = 1 eV on Cr) on a slab", "program": "dft"}, "notes": ["The slab's two sides differ, so its energy and stress are their means, and any pair of numbers is in the order of the terminations.", "With a U, the d or f electrons at a face may have several states, and no other was sought.", "The slab is bare and stoichiometric. A learned potential (PET-OMat) chose its cut.", "The remaining notes are on the crystal's structure and ground state.", "In our tests on five chlorides and bromides, the gap in r²SCAN with a U was up to 1.5 eV too narrow. We have tested no fluoride, whose gap may be several eV too narrow.", "r²SCAN+U can choose the wrong magnetic order, or give one to a crystal that really has none."], "caution": "Some of these results are doubtful; see the notes after them.", "values": {"mean_surface_energy_J_per_m2": null, "ionisation_energy_eV": null, "electron_affinity_eV": null}, "structure": {"cell": {"a": 4.822, "b": 5.489, "c": 5.922, "alpha": 96.1, "beta": 100.01, "gamma": 104.5}, "sites": [["In", "1a", 0, 0, 0], ["Cr", "1a", 0.2692, 0.7944, 0.6004], ["B", "1a", 0.6797, 0.3293, 0.461], ["F", "1a", 0.0164, 0.8353, 0.3279], ["F", "1a", 0.459, 0.4487, 0.4368], ["F", "1a", 0.5255, 0.7656, 0.8785], ["F", "1a", 0.5902, 0.1038, 0.5623], ["F", "1a", 0.7515, 0.2659, 0.2523], ["F", "1a", 0.9331, 0.4835, 0.6244]], "relaxed_in": "r²SCAN+U (U = 1 eV on Cr)", "starting_structure": "a calculated one from the Alexandria database", "slab": {"atoms": 45, "thickness_A": 20.2, "surface_cell": {"a": 6.33, "b": 5.92, "gamma": 103.0}}}, "ground_state": {"method": "r²SCAN+U", "program": "dft", "energy_above_hull_meV_per_atom": 92, "magnetic_order": "ferromagnetic", "kind_of_order_is_decided_in_this_method": false}, "notes_on_the_results": {"notes": ["As cut, the slab has an electric field inside, from a polar cut or from charge that passes between its sides, and it wasn't relaxed. Another termination of this face needn't have one. Such a field tilts a slab's levels, and makes its energy depend on its thickness. So its figures are unreliable, and none is given as a value.", "The cut breaks 2.7 Cr–F (2.48 Å) and 2.7 In–F (2.27 Å) bonds per nm², besides 2.7 In–F (2.61 Å) contacts, for the two new faces together.", "The remaining notes are on the crystal's structure and ground state.", "The lowest calculated mixture of competing phases rests on the fitted energy of Cr, with which that metal's compounds are usually off by 0.1 eV for each of its atoms, and seldom by over 0.3. Alloys and other metal-rich compounds of Cr are left out in r²SCAN+U, and one of them might lower the mixture.", "The magnetic order is undecided, since the lowest states are too close to rank with confidence.", "The gap depends on the order: in r²SCAN+U and on the same k-points, another state, with opposed spins and no net moment, has a gap that is 0.15 eV wider."], "on_the_method": {"known_error": "None applies, since it gives no value."}}, "run_times": {"this_property": ["The learned potential PET-OMat, first guess at the structure, which DFT may not use (9 atoms): 11 s on 4 vCPUs (Intel Xeon).", "The learned potential PET-OMat, screening and relaxations of candidate slabs, 6 runs (at most 96 atoms): from 1.8 min (1 face) to 7.5 min (12 faces) on 16 vCPUs (AMD EPYC), summing to 18 min.", "r²SCAN+U single point, 22 runs (spin-polarised): from 13 s (18 atoms, 60 k-points) to 18 min (54 atoms, 63 k-points, cell with vacuum) on 16 vCPUs (AMD EPYC), summing to 84 min.", "r²SCAN+U single point, 4 runs (9 atoms, spin-polarised): from 17 s (72 k-points) to 25 s (96 k-points) on 4 vCPUs (AMD EPYC), summing to 87 s.", "r²SCAN+U single point with band energies (9 atoms, 60 k-points, bands at 1 k-point, spin-polarised): 19 s on 4 vCPUs (AMD EPYC).", "HSE06 single point with band energies (9 atoms, 60 k-points, bands at 5 k-points, spin-polarised): 21 s on 16 vCPUs (AMD EPYC).", "Together these used 28 vCPU-hours.", "These runs were for 7 cuts of its faces together."]}}